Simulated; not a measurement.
{"step": "Ir(CF3C(O)CC(CF3)O)* → Ir* + CF3C(O)CC(CF3)O*", "face": "Ir(211)", "about": "Part of a network of reactions for the thermal atomic layer deposition of Ir on itself. The slab was cut from the crystal at rev-vdW-DF2's lattice (a = 3.859 Å), and is 8.5 Å thick, with its lowest 50% of atoms held. It has (111) terraces three atoms wide, between (100) steps. In rev-vdW-DF2's tests of this slab with Cl, CO and an adatom, a finer k-mesh than the energies' moved an energy of adsorption by up to 0.008 eV (0.4%), a wider cell (where the site was the same) by 0.009 eV (0.5%), and more held layers by 0.02 eV (1.2%), where the percentages are of those energies' mean size.", "method": "Plane-wave PAW DFT in our DFT code. rev-vdW-DF2 made the structures and vibrations, from starts that learned potentials proposed, and r²SCAN+rVV10, optB88-vdW and RPBE are single points on those structures. optB88-vdW is close kin to rev-vdW-DF2, so their agreement shows little, and RPBE has no dispersion, so it binds large fragments too weakly. A star marks what is adsorbed. Each fragment is alone in its cell on a clean face, where a film that grows is crowded and rough. Energies are electronic, with no zero-point energy unless they say so. The slab is Ir120, with its lowest 60 atoms held, in a cell of 1.82 nm² by 27.5 Å, with a dipole correction. Its k-mesh is 2×2 shifted for structures and 2×2 shifted for energies, which are extrapolated from a Gaussian smearing of 0.2 eV. Each energy had a search for lower electronic states. rev-vdW-DF2's also tested for a magnet, and the other methods have spin only where it found one. Wavenumbers are with the slab held still, so by the reduced mass the stretch of a bond to one of its atoms is too low, by up to about half where that atom is much the lighter. Reactants and products are each at their lowest found, and apart, from runs that aren't among those timed here. Atoms count as bonded within 1.22 times the sum of their covalent radii plus 0.1 Å, and hollows of different stacking aren't told apart.", "search": "The learned potential PET-MAD began 32 scans, and refined the lowest, which it also tried at 24 other places. Another learned potential climbed from 32 copies of the lowest tops. DFT tried 2 of the lowest paths, and a lower one may exist. Moves between sites and conformers are taken to be faster than the step. One calculator jumped between all these structures, which is the likely cause of any warning on its trajectory's energy.", "known_errors": ["Against 15 barriers of small molecules on Ru, Rh, Ir and NiAl, derived from measurements (three are those of functionals that match molecular beams, one of them RPBE), the mean absolute error was 0.41 eV (46% of the mean size) in rev-vdW-DF2, 0.50 (55%) in r²SCAN+rVV10, 0.35 (39%) in optB88-vdW and 0.16 (18%) in RPBE. On average rev-vdW-DF2 put the 7 from the gas 0.56 eV (77%) too low, the 5 splittings on the surface 0.29 eV (31%) too low and the 3 recombinations 0.28 eV (22%) too high. In rev-vdW-DF2, 29 differences between them of over 0.2 eV (0.87 on average) were 58% off, and 86% had the right sign. So rev-vdW-DF2 missed our pass mark (0.2 eV and 25%, with differences under 50% off and 85% right in sign). RPBE met it. Trends between faces are barely tested. No measured case had a halogen, a precursor or a large ligand, or was on Mo or a silicide.", "In all 26 whole reactions that were checked against tabulated enthalpies (of metal halides, carbonyls and RuO₄), all four methods put the way from the gaseous precursor to the film too far uphill, by a mean 1.6 to 1.9 eV a molecule (47% to 57% of the mean size). Their spread doesn't show this error, and how it's shared among the steps is unknown.", "A random 162 steps were searched again on PET-MAD alone, about three times as hard and from another seed. In rev-vdW-DF2 its top was over 0.1 eV lower (about 14% of a typical barrier) in 24, and that much higher in 11. Only 10 of the lower ones were converged saddles that lead to the products, and those were at most 0.5 eV lower.", "As a test of the program alone, VASP made r²SCAN+rVV10 single points on the same structures for 1099 steps of smaller fragments without spin. Its barriers differed from our DFT code's by a mean 0.004 eV (0.6% of their mean size), and by at most 0.03."], "outcome": "The top is a saddle that was converged on DFT's forces, with a negative curvature along its mode. DFT relaxations from its two sides gave the structures before and after it. Those could stop at 0.05 eV/Å, so either may be a shelf and no true minimum.", "reaction_energy_eV": {"rev-vdW-DF2": -0.05, "r²SCAN+rVV10": -0.06, "optB88-vdW": -0.06, "RPBE": -0.23, "range": "0.18 eV, of values near zero (0.01 eV without RPBE)", "signs": "agree"}, "in_rev-vdW-DF2": {"apart": {"Ir(CF3C(O)CC(CF3)O)*": "Ir to 5 Ir; C to 2 Ir; O to 1 Ir", "Ir*": "Ir to 5 Ir", "CF3C(O)CC(CF3)O*": "O to 1 Ir (×2); C to 1 Ir"}, "along_the_path": {"before": {"eV_against_the_top_on_the_structures_mesh": -0.61, "parting_Ir1–O6_Å": 1.99, "bonded": "Ir to 5 Ir; O to 1 Ir; C to 1 Ir (×2)"}, "top": {"eV_against_the_top_on_the_structures_mesh": 0.0, "parting_Ir1–O6_Å": 2.54, "bonded": "Ir to 5 Ir; O to 1 Ir (×2); C to 1 Ir (×2)"}, "after": {"eV_against_the_top_on_the_structures_mesh": -0.01, "parting_Ir1–O6_Å": 2.93, "bonded": "Ir to 5 Ir; O to 1 Ir (×2); C to 1 Ir (×2)"}}, "at_the_top": {"bonds_to_the_slab_Å": {"Ir1–Ir(s)": [2.53, 2.58, 2.58, 2.67, 2.72], "O2–Ir(s)": [1.98], "C3–Ir(s)": [2.17], "C4–Ir(s)": [1.99], "O6–Ir(s)": [2.31]}, "own_bonds_Å": {"O2–C3": 1.37, "C3–C4": 1.44, "C4–C5": 1.37, "C5–O6": 1.32, "C5–C7": 1.53, "C7–F8": 1.35, "C7–F9": 1.35, "C7–F10": 1.36, "C3–C11": 1.53, "C11–F12": 1.35, "C11–F13": 1.35, "C11–F14": 1.35}, "bader_charge_e": -1.01, "bader_charges_e": {"Ir1": 0.09, "O2": -0.92, "C3": 0.54, "C4": -0.17, "C5": 0.71, "O6": -1.04, "C7": 1.75, "F8": -0.63, "F9": -0.62, "F10": -0.63, "C11": 1.77, "F12": -0.63, "F13": -0.63, "F14": -0.61}, "work_function_eV": {"clean": 5.53, "with_it": 5.94}, "d_band_centre_of_the_bonded_atoms_when_clean_eV": -2.08, "largest_move_of_a_slab_atom_Å": 0.16, "wavenumbers_cm-1": "18i 31 38 45 53 54 82 97 109 116 154 161 174 230 255 275 281 339 384 425 448 490 495 515 544 590 622 670 676 688 735 817 1001 1049 1057 1080 1107 1120 1162 1187 1221 1514", "structure_Å": "Ir1 0.00 0.00 0.73; O2 -0.22 -6.34 1.87; C3 -0.67 -5.06 2.01; C4 0.06 -3.91 1.55; C5 1.08 -3.06 1.91; O6 1.49 -1.98 1.27; C7 1.88 -3.32 3.19; F8 1.49 -4.44 3.83; F9 1.76 -2.28 4.04; F10 3.20 -3.46 2.90; C11 -1.72 -4.95 3.12; F12 -2.13 -3.67 3.29; F13 -2.81 -5.71 2.85; F14 -1.21 -5.38 4.30; Ir(s) 0.39 -1.20 -1.47; Ir(s) -0.16 1.55 -1.33; Ir(s) 2.27 0.61 -0.66; Ir(s) -1.89 -1.61 0.00; Ir(s) -2.36 1.04 0.04; Ir(s) -0.78 -6.99 0.08; Ir(s) -1.25 -4.24 0.09; Ir(s) 2.79 -2.07 -0.64"}}, "notes": ["Whatever has over nine atoms other than H is in a wider cell than the rest. Each energy is taken against its own cell's clean slab."], "run_times": ["a search for a fragment's poses with the learned potential PET-MAD (134 atoms): 2,146 s on 16 vCPUs (Intel Xeon).", "a search for a step's saddles with the learned potential PET-MAD (134 atoms): 2,177 s on 16 vCPUs (AMD EPYC).", "rev-vdW-DF2 search for a saddle and its ends in our DFT code, with the learned potential PET-MAD choosing the steps, 3 runs (134 atoms): 2,004 to 11,021 s each on 16 vCPUs (AMD EPYC, Intel Xeon).", "rev-vdW-DF2 relaxation of a slab in our DFT code (120 atoms): 117 s on 16 vCPUs (AMD EPYC).", "rev-vdW-DF2 single point on a slab in our DFT code, with a search for lower electronic states, 3 runs (120 to 134 atoms): 104 to 1,096 s each on 16 vCPUs (AMD EPYC, Intel Xeon).", "r²SCAN+rVV10 single point on a slab in our DFT code, with a search for lower electronic states, 2 runs (120 to 134 atoms): 311 to 518 s each on 16 vCPUs (AMD EPYC, Intel Xeon).", "optB88-vdW single point on a slab in our DFT code, with a search for lower electronic states, 2 runs (120 to 134 atoms): 120 to 276 s each on 16 vCPUs (AMD EPYC, Intel Xeon).", "RPBE single point on a slab in our DFT code, with a search for lower electronic states, 2 runs (120 to 134 atoms): 76 to 119 s each on 16 vCPUs (AMD EPYC, Intel Xeon).", "searches for saddles and their ends with a learned potential, and not DFT (134 atoms): 44 s on one shared H100.", "rev-vdW-DF2 relaxation of a held top in our DFT code, with the learned potential PET-MAD choosing the steps (134 atoms): 185 s on 16 vCPUs (AMD EPYC).", "rev-vdW-DF2 force constants of an adsorbate by finite differences in our DFT code, 3 runs (134 atoms): 1,875 to 4,694 s each on 16 vCPUs (Intel Xeon)."]}